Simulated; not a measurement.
{"formula": "K3HoTm2S6", "space_group": "C2/m", "property": "orbital make-up of the electronic states", "method": {"name": "r²SCAN+rVV10, with Löwdin's projections of the states", "program": "our DFT code", "known_error": "In our tests on 61 crystals, our DFT code and VASP agreed within 0.05 eV on a centre and 1 point on a share nine times in ten, but another choice of orbitals often changes a share by 10 to 60% of itself, and typically moves a centre by 0.1 eV, or by 0.3 for an early metal's d and 0.7 for a metal's p."}, "notes": ["Our DFT code projects the states on free atoms' orbitals, made orthogonal by Löwdin's method, and our own script averages over energy, so counts and shares are approximate.", "A shell's centre is the mean energy of the middle 80% of its filled states, over all its element's atoms, and its marks are the means around their 10% and 90% points. Its count includes its share of the bonds, so a formally empty shell has one too.", "Energies are from the valence-band top, and states are counted down to −17 eV. A shell may have gaps between its marks, so its centre is a mean and needn't be a level. Weight in a distant band can pull a mark far out, and the centre too.", "The shares of the highest filled and the lowest empty state are means over any states that are degenerate with them. Those within 0.3 eV can differ, since a flatter band nearby can outweigh that state.", "The rest of the states lies in shells that aren't named, such as most elements' outer s, or in no orbital, as between the atoms. Most metals' empty p shells aren't projected on, so their neighbours' counts and shares take in part of that weight.", "The d shells of Ho and Tm are wide enough to take in part of the neighbours' states, so their weight in the filled states can be too high.", "The remaining notes are on the crystal's structure and ground state.", "Ho and Tm are calculated as trivalent, with their 4f electrons held in the core, so those moments and levels are left out. Their PAW files are pslibrary's, regenerated with an added f projector that was set by agreement with VASP.", "Tm's empty 4f level may really lie below the conduction band, and narrow the gap.", "The gap in r²SCAN+rVV10 is usually too narrow, unless a real 4f level lies inside it."], "structure": {"cell": {"a": 6.877, "b": 11.913, "c": 7.613, "beta": 107.53}, "sites": [["K", "2a", 0, 0, 0], ["K", "4g", 0, 0.3338, 0], ["Ho", "2d", 0, 0.5, 0.5], ["Tm", "4h", 0, 0.1667, 0.5], ["S", "4i", 0.2318, 0, 0.7019], ["S", "8j", 0.2352, 0.3322, 0.7021]], "relaxed_in": "r²SCAN+rVV10", "starting_structure": "a calculated one from the Alexandria database"}, "values": {"filled_shells": {"K 3p": {"electrons_per_atom": 6.0, "centre_eV": -12.81, "lower_mark_eV": -13.0, "upper_mark_eV": -12.4}, "Ho 5d": {"electrons_per_atom": 1.8, "centre_eV": null, "lower_mark_eV": null, "upper_mark_eV": -1.2}, "Tm 5d": {"electrons_per_atom": 1.8, "centre_eV": null, "lower_mark_eV": null, "upper_mark_eV": -1.2}, "S 3p": {"electrons_per_atom": 4.9, "centre_eV": -1.55, "lower_mark_eV": -2.7, "upper_mark_eV": -0.6}}, "shares_within_0.3_eV_of_the_valence_band_top_percent": {"S 3p": 96, "Tm 5d": 1, "Ho 5d": 1, "the rest": 2}, "shares_within_0.3_eV_of_the_conduction_band_bottom_percent": {"Tm 5d": 46, "Ho 5d": 26, "S 3p": 8, "the rest": 20}, "shares_of_the_highest_filled_state_percent": {"S 3p": 99, "the rest": 1}, "shares_of_the_lowest_empty_state_percent": {"Tm 5d": 47, "Ho 5d": 26, "S 3p": 7, "the rest": 20}}, "ground_state": {"method": "r²SCAN+rVV10", "program": "our DFT code", "energy_above_hull_meV_per_atom": 0, "magnetic_order_without_4f_moments": "none"}, "notes_on_the_results": {"notes": ["Part of Ho 5d lies far down, among the s bands, which pull its lower mark down to −11.2 eV, and can pull its centre too, which comes out at −3.05 eV, so neither is given as a value.", "Part of Tm 5d lies far down, among the s bands, which pull its lower mark down to −11.2 eV, and can pull its centre too, which comes out at −3.12 eV, so neither is given as a value.", "The highest energy at which K 3p holds most of the states is −12.64 eV, and the next band begins 0.55 eV above that."]}, "run_times": {"this_property": ["Our DFT code, r²SCAN+rVV10 single point with density of states (12 atoms, 100 k-points, 800-point k-mesh for the density of states): 59 s on 16 vCPUs (Intel Xeon)."]}}